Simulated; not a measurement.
{"formula": "Zr6Ga2B", "space_group": "P-62m", "property": "orbital make-up of the electronic states", "method": {"name": "r²SCAN, with Löwdin's projections of the states", "program": "our DFT code", "known_error": "In our tests on 61 crystals, our DFT code and VASP agreed within 0.05 eV on a centre and 1 point on a share nine times in ten, but another choice of orbitals often changes a share by 10 to 60% of itself, and typically moves a centre by 0.1 eV, or by 0.3 for an early metal's d and 0.7 for a metal's p."}, "notes": ["Our DFT code projects the states on free atoms' orbitals, made orthogonal by Löwdin's method, and our own script averages over energy, so counts and shares are approximate.", "A shell's centre is the mean energy of the middle 80% of its filled states, over all its element's atoms, and its marks are the means around their 10% and 90% points. Its count includes its share of the bonds, so a formally empty shell has one too.", "Energies are from the Fermi level, and states are counted down to −17 eV. A shell may have gaps between its marks, so its centre is a mean and needn't be a level. Weight in a distant band can pull a mark far out, and the centre too.", "Densities of states are of both spins, and are converged to about 5%, except beside narrow peaks and in dips. Those at the Fermi level are averaged over about 0.1 eV, so beside a steep edge they take in its tail.", "The rest of the states lies in shells that aren't named, such as most elements' outer s, or in no orbital, as between the atoms. Most metals' empty p shells aren't projected on, so their neighbours' counts and shares take in part of that weight."], "caution": "The crystal's structure or ground state is in some doubt; see the notes after the results.", "structure": {"cell": {"a": 7.559, "c": 3.526}, "sites": [["Zr", "3f", 0.2371, 0, 0], ["Zr", "3g", 0.5972, 0, 0.5], ["Ga", "2c", "1/3", "2/3", 0], ["B", "1b", 0, 0, 0.5]], "relaxed_in": "r²SCAN", "starting_structure": "a calculated one from the Open Quantum Materials Database"}, "values": {"filled_shells": {"Zr 4d": {"electrons_per_atom": 3.0, "centre_eV": -1.32, "lower_mark_eV": -4.3, "upper_mark_eV": -0.2}, "Ga 4s": {"electrons_per_atom": 1.2, "centre_eV": -6.3, "lower_mark_eV": -7.3, "upper_mark_eV": -3.6}, "Ga 4p": {"electrons_per_atom": 2.5, "centre_eV": -1.83, "lower_mark_eV": -3.8, "upper_mark_eV": -0.4}, "B 2p": {"electrons_per_atom": 2.6, "centre_eV": -2.02, "lower_mark_eV": -3.4, "upper_mark_eV": -0.6}}, "states_at_the_fermi_level_per_eV_per_atom": 1.18, "mean_states_per_eV_per_atom_in_ranges_from_the_fermi_level": {"−1.5 to 0 eV": 1.11, "−0.3 to 0 eV": 1.57, "0 to 0.3 eV": 0.78, "0 to 1.5 eV": 0.67}, "shares_at_the_fermi_level_percent": {"Zr 4d": 77, "Ga 4p": 10, "B 2p": 4, "the rest": 9}, "states_at_the_fermi_level_per_eV_per_atom_of_its_element": {"Zr 4d": 1.36, "Ga 4s": 0.025, "Ga 4p": 0.51, "B 2p": 0.39}}, "ground_state": {"method": "r²SCAN", "program": "our DFT code", "energy_above_hull_meV_per_atom": 51, "magnetic_order": "none", "kind_of_order_is_decided_in_this_method": false}, "notes_on_the_results": {"notes": ["Within 1.5 eV of the Fermi level the density of states, per eV and atom and averaged over about 0.1 eV, is highest (1.67) at −0.20 eV. It stays above half of that from −0.83 to +0.13 eV. Within 1.5 eV of the Fermi level it is lowest (0.27) at +0.70 eV.", "The remaining notes are on the crystal's structure and ground state.", "The magnetic order is undecided, since the lowest states are too close to rank with confidence."]}, "run_times": {"this_property": ["Our DFT code, r²SCAN single point with density of states (9 atoms, 360 k-points, 1,900-point k-mesh for the density of states): 20 s on 16 vCPUs (AMD EPYC)."]}}